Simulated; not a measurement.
{"formula": "BaMg2Bi2", "space_group": "I4/mmm", "property": "band gap", "method": {"name": "HSE06, without phonons or spin–orbit coupling, but for the values that name the coupling", "program": "dft", "known_error": "In our tests on 56 compounds of Tl, Pb or Bi, HSE06 without spin–orbit coupling missed the measured gap by 0.5 eV on average, and was usually too wide."}, "notes": ["The change that spin–orbit coupling makes to the gap is from HSE06 made self-consistent with it.", "The gap with the coupling is the one to compare with measurement.", "In our tests on 16 gaps under 4 eV, HSE06 with the coupling was 0.2 eV narrower than measured on average, and it can be 1 eV narrower in an ionic crystal.", "Coordinates of k are in the reciprocal axes of the conventional cell.", "The remaining notes are on the crystal's structure and ground state.", "The ground state's two gaps alone don't show whether spin–orbit coupling has inverted the bands."], "caution": "Some of these results are doubtful; see the notes after them.", "structure": {"cell": {"a": 4.625, "c": 14.981}, "sites": [["Ba", "2a", 0, 0, 0], ["Mg", "4d", 0, 0.5, 0.25], ["Bi", "4e", 0, 0, 0.372]], "relaxed_in": "r²SCAN+rVV10", "starting_structure": "a calculated one from the Alexandria database"}, "values": {"band_gap_eV": 0.56, "gap_type": "indirect", "valence_top_at": "Γ", "conduction_bottom_at": "zone-boundary point k = (0, 0, 1)", "least_direct_gap_eV": 0.85, "least_direct_gap_at": "Γ", "band_gap_with_spin_orbit_eV": 0.12, "least_direct_gap_with_spin_orbit_eV": 0.41}, "ground_state": {"method": "r²SCAN+rVV10", "program": "dft", "energy_above_hull_meV_per_atom": 21, "band_gap_eV": 0.46, "band_gap_with_spin_orbit_eV": 0.07, "magnetic_order": "none"}, "notes_on_the_results": {"notes": ["In so narrow a gap the coupling may have inverted the bands, which this calculation doesn't check.", "The remaining notes are on the crystal's structure and ground state.", "The crystal lies 21 meV per atom above another structure of this formula, a measured one (COD 7221204) in space group P-3m1."]}, "run_times": {"this_property": ["HSE06 single point with band energies (5 atoms, 147 k-points, bands at 7 k-points): 19 s on 16 vCPUs (AMD EPYC).", "HSE06+SOC single point with band energies, 2 runs (5 atoms, 147 k-points): 77 s (bands at 1 k-point) and 1.8 min (bands at 3 k-points) on 16 vCPUs (AMD EPYC).", "Together these used 55 vCPU-minutes."]}}